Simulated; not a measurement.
{"formula": "La4Fe3Al16", "space_group": "P4/mmm", "property": "altermagnetism and spin splitting", "method": {"name": "r²SCAN", "program": "dft", "known_error": "Its classing of a given order agreed with a second analysis for all 137 antiferromagnets in our tests, so it is as sure as the calculated order and structure."}, "notes": ["In the calculated order, spins are opposed in all of the Fe2–Fe2 pairs at 4.40 Å and in none of the Fe1–Fe1 pairs at 6.22 Å. An element's sites are numbered as they come in the structure. The real crystal's pattern can be another.", "The remaining notes are on the crystal's structure and ground state.", "r²SCAN puts the magnetic metals Cr, Fe and Co too low in energy beside many of their compounds, so one that has been made can seem unstable, most of all where that element is among its competing phases.", "r²SCAN can give a metal moments that are too large, or that the real one lacks, and can choose the wrong order."], "caution": "The crystal's structure or ground state is in some doubt; see the notes after the results.", "structure": {"cell": {"a": 6.224, "c": 11.561}, "sites": [["La", "4i", 0, 0.5, 0.1922], ["Fe", "1a", 0, 0, 0], ["Fe", "2e", 0, 0.5, 0.5], ["Al", "2g", 0, 0, 0.2201], ["Al", "2h", 0.5, 0.5, 0.1949], ["Al", "4j", 0.2813, 0.2813, 0], ["Al", "8r", 0.248, 0.248, 0.3877]], "relaxed_in": "r²SCAN", "starting_structure": "a guess, made by putting other elements into a known structure and scaling its cell"}, "values": {"is_altermagnet": false, "largest_spin_moment_within_a_sphere_μB": 2.22}, "ground_state": {"method": "r²SCAN", "program": "dft", "energy_above_hull_meV_per_atom": 105, "magnetic_order": "antiferromagnetic"}, "notes_on_the_results": {"notes": ["It isn't an altermagnet, since a translation takes one spin's atoms to the other's, which makes the two spins' bands the same at every k-point. None of the orders that were searched is one.", "The remaining notes are on the crystal's structure and ground state.", "In its magnetic order, a distortion shifts atoms by up to 0.01 Å, which is averaged out in the structure that is given."]}}